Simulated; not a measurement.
{"formula": "K2SnTe2S", "space_group": "C2/m", "property": "electric field gradients and quadrupole couplings", "method": {"name": "r²SCAN+rVV10", "program": "dft", "known_error": "In our tests on 74 crystals, 83 quadrupole couplings of various elements lay typically 10% from the measured ones, and within 25% four times in five, though small ones can be far off."}, "notes": ["The gradients are for atoms at rest. Vzz is the tensor's principal value of largest size. A coupling is the size of eQVzz/h, for the isotope's tabulated quadrupole moment Q (Stone, IAEA, INDC(NDS)-0833, 2021). A site's number counts its element's sites in the structure's order.", "Spin–orbit coupling is left out, which can move the gradients at and beside Sn and Te. In our tests it moved some heavy elements' by next to nothing, and Bi's in Bi₂Se₃ by over half.", "The remaining notes are on the crystal's structure and ground state.", "Without spin–orbit coupling, a narrow gap in r²SCAN+rVV10 of a compound of Sb, Te, Hg or Tl can be too wide as well as too narrow."], "caution": "Some of these results are doubtful; see the notes after them.", "structure": {"cell": {"a": 14.539, "b": 7.586, "c": 9.538, "beta": 121.13}, "sites": [["K", "4i", 0.1073, 0, 0.3925], ["K", "4i", 0.3741, 0, 0.2315], ["Sn", "4i", 0.3614, 0, 0.8022], ["Te", "4g", 0, 0.2308, 0], ["Te", "4i", 0.1768, 0, 0.8036], ["S", "4i", 0.3607, 0, 0.5539]], "relaxed_in": "r²SCAN+rVV10", "starting_structure": "a calculated one, made by putting other elements into a structure from the Materials Project or the Crystallography Open Database and relaxing it with the learned potential PET-OMat"}, "values": {"sites": {"K1": {"Vzz_1e21_V_per_m2": -1.22, "asymmetry": 0.58, "Vzz_axis": "at 15° to its shortest bond (to S)", "isotope": "39K", "quadrupole_coupling_size_MHz": 1.77, "highest_NQR_line_MHz": 0.934}, "K2": {"Vzz_1e21_V_per_m2": -1.07, "asymmetry": 0.52, "Vzz_axis": "at 58° to its shortest bond (to S)", "isotope": "39K", "quadrupole_coupling_size_MHz": 1.56, "highest_NQR_line_MHz": 0.817}, "Sn": {"Vzz_1e21_V_per_m2": -11.3, "asymmetry": 0.86}, "Te1": {"Vzz_1e21_V_per_m2": -47.0, "asymmetry": 0.5}, "Te2": {"Vzz_1e21_V_per_m2": 62.5, "asymmetry": 0.04}, "S": {"Vzz_1e21_V_per_m2": 15.1, "asymmetry": 0.1, "isotope": "33S", "quadrupole_coupling_size_MHz": 25.3, "highest_NQR_line_MHz": 12.7}}}, "ground_state": {"method": "r²SCAN+rVV10", "program": "dft", "energy_above_hull_meV_per_atom": 69, "magnetic_order": "none"}, "notes_on_the_results": {"notes": ["Where the asymmetry is near 1, Vzz's sign and axis say little."]}, "run_times": {"this_property": ["r²SCAN+rVV10 single point with electric field gradients (12 atoms, 96 k-points): 21 s on 16 vCPUs (Intel Xeon)."]}}